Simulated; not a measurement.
{"formula": "Rb2KAlP2", "space_group": "Ibam", "property": "band gap under pressure", "method": {"name": "r²SCAN+rVV10, from cells of slightly less and more volume with the shape and atoms relaxed, at 0 K", "program": "dft", "known_error": "In our tests of r²SCAN on nine mostly stiff crystals without moments, the gap's dE/d ln V was on average 1.0 eV from the measured one and its dE/dP 7 meV per GPa, though a soft crystal's error per GPa can be many times that."}, "notes": ["The remaining notes are on the crystal's structure and ground state.", "The gap in r²SCAN+rVV10 is typically 20 to 30% too narrow, by our tests."], "structure": {"cell": {"a": 7.476, "b": 14.751, "c": 6.467}, "sites": [["Rb", "8j", 0.2312, 0.3214, 0], ["K", "4a", 0, 0, 0.25], ["Al", "4b", 0.5, 0, 0.25], ["P", "8j", 0.1759, 0.5869, 0]], "relaxed_in": "r²SCAN+rVV10", "starting_structure": "a calculated one, made by putting other elements into a structure from the Materials Project or the Crystallography Open Database and relaxing it with the learned potential PET-OMat"}, "values": {"gap_slope_with_pressure_meV_per_GPa": 193, "gap_slope_with_log_volume_eV": -4.12, "least_direct_gap_slope_with_log_volume_eV": -4.12, "hydrostatic_bulk_modulus_GPa": 21.3}, "ground_state": {"method": "r²SCAN+rVV10", "program": "dft", "energy_above_hull_meV_per_atom": 0, "band_gap_eV": 1.24, "magnetic_order": "none"}, "notes_on_the_results": {"notes": ["With 2% less and more volume (steps of 0.02 in ln V), and the shape and atoms relaxed, the pressure changes by +0.45 and −0.41 GPa, which is a bulk modulus of 21.3 GPa. Each 1% of volume changes a by 0.47%, b by 0.31% and c by 0.22%.", "The r²SCAN+rVV10 gap changes by +85 meV when squeezed and by −79 meV when stretched, so dE/d ln V is −4.12 eV and dE/dP is 192.9 meV per GPa.", "The gap stays direct, so the least direct gap has nearly the same slope."]}, "run_times": {"this_property": ["r²SCAN+rVV10 relaxation in a fixed cell, 6 runs (12 atoms, 120 k-points): from 9 s (3 steps) to 21 s (4 steps) on 16 vCPUs (Intel Xeon), summing to 80 s.", "r²SCAN+rVV10 single point with band energies, 3 runs (12 atoms, 32 k-points, bands at 25 k-points): 12 s each on 4 vCPUs (Intel Xeon), summing to 36 s.", "Together these used 24 vCPU-minutes."]}}